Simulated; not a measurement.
{"formula": "LaFeCoC2", "space_group": "I-4m2", "property": "electric field gradients and quadrupole couplings", "method": {"name": "r²SCAN", "program": "dft", "known_error": "In our tests on 74 crystals, 83 quadrupole couplings of various elements lay typically 10% from the measured ones, and within 25% four times in five, though small ones can be far off."}, "notes": ["The gradients are for atoms at rest. Vzz is the tensor's principal value of largest size. A coupling is the size of eQVzz/h, for the isotope's tabulated quadrupole moment Q (Stone, IAEA, INDC(NDS)-0833, 2021).", "The remaining notes are on the crystal's structure and ground state.", "r²SCAN puts the magnetic metals Cr, Fe and Co too low in energy beside many of their compounds, so one that has been made can seem unstable, most of all where that element is among its competing phases."], "caution": "Some of these results are doubtful; see the notes after them.", "structure": {"cell": {"a": 3.4, "c": 10.524}, "sites": [["La", "2a", 0, 0, 0], ["Fe", "2c", 0, 0.5, 0.25], ["Co", "2d", 0, 0.5, 0.75], ["C", "4e", 0, 0, 0.3362]], "relaxed_in": "r²SCAN", "starting_structure": "a calculated one from the Alexandria database"}, "values": {"sites": {"La": {"Vzz_1e21_V_per_m2": -19.6, "asymmetry": 0.0, "isotope": "139La", "quadrupole_coupling_size_MHz": 97.5, "highest_NQR_line_MHz": 20.9}, "Fe": {"Vzz_1e21_V_per_m2": 1.36, "asymmetry": 0.0}, "Co": {"Vzz_1e21_V_per_m2": 1.76, "asymmetry": 0.0, "Vzz_axis": "along c", "isotope": "59Co", "quadrupole_coupling_size_MHz": 17.9, "highest_NQR_line_MHz": 3.84}, "C": {"Vzz_1e21_V_per_m2": -0.51, "asymmetry": 0.54}}}, "ground_state": {"method": "r²SCAN", "program": "dft", "energy_above_hull_meV_per_atom": 151, "magnetic_order": "none"}, "notes_on_the_results": {"notes": ["By Löwdin's projections, Co's d orbitals hold 7.78 electrons, and dxy + dx²−y² − (dxz + dyz)/2 − dz² is −0.25, with z along the axis of Vzz. These counts move charge from anions to cations, so they compare only between sites with like neighbours, and to about 0.03 electron. A positive imbalance makes Vzz more positive, but uneven p orbitals, which aren't counted, often outweigh it.", "At La, Fe and C, a coarser mesh of k-points may change the gradient by up to a quarter, or by 0.04 × 10²¹ V/m² where it is small."]}, "run_times": {"this_property": ["r²SCAN single point with electric field gradients, 2 runs (5 atoms): 26 s (3,087 k-points) and 41 s (6,561 k-points) on 4 vCPUs (AMD EPYC).", "r²SCAN single point (5 atoms, 1,600 k-points): 15 s on 4 vCPUs (AMD EPYC).", "Together these used 5.5 vCPU-minutes."]}}